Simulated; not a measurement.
{"material": "amorphous SiO₂/largely crystalline HfO₂ with an oxide layer of 75% Ca and 25% Na", "family": "dipole layers between amorphous silica and largely crystalline hafnia", "design": {"dopant": "Ca", "codopant": "Na", "share": 25}, "added_cations_1e14_per_cm2": {"Ca": 5.44, "Na": 1.81}, "method": "Learned potentials made this structure. NEP89 quenched the two films, and PET-MAD relaxed them, and then, with every mass set to 25 u, melted the middle of the stack at 5000 K, held it at 3200 K for 4.5 ps, cooled it to 1400 K in 9 ps and then to 100 K, and relaxed it. r²SCAN at 500 eV (PAW, Γ point, dipole correction) then relaxed it for up to 12 steps, towards 0.12 eV/Å. Atoms tagged 0 stayed where the potentials put them, and those tagged 2 moved as one body. The undoped stacks' and crystalline oxides' values were calculated beforehand in the DFT code, with the same PAW files. A threshold shift is the vacuum step of a blank, which is the same stack with a layer of HfO₂, less this stack's.", "check_against_measurements": "This method missed its check: for six elements, differences between mean shifts were 0.32 V off, where 0.25 was allowed and predicting no change gives 0.44. That supports a large change's direction, and not its size. The other quantities are unchecked. No measured shift was compared for Ca. No measured shift was compared for Na.", "limits": "There is no silicon channel, gate metal or fixed charge, and the layer was put at the interface by hand. The potentials have no explicit long-range electrostatics. PET-MAD's energies favour large dipoles more than r²SCAN's do, so it probably exaggerates differences between layers. The slab's free faces can set its gap. The melt's height is fixed by an assumed volume for each oxide, which the added thickness mostly repeats.", "note": "This is one small glass. Its step scatters from glass to glass by 0.6 to 1.2 V, depending on the layer, so only the mean of many is a prediction. A state's shares are as the DFT code divides it among the atoms, and another division would give other shares.", "zero_of_the_shifts": "The blank only adds HfO₂ to HfO₂, which should shift nothing, yet its vacuum step lies 0.26 ± 0.05 V from that of the stack with no layer, for an unknown cause. So the zero of these shifts is unsure by about that much, and those from the blank were mostly more negative than the measured ones.", "threshold_shift_of_all_cells_V": {"mean": -1.138, "standard_error": 0.086, "cells": 128, "mean_from_the_stack_with_no_layer": -0.874}, "r2SCAN": {"vacuum_step_hafnia_less_silica_eV": -0.759, "slab_gap_eV": 4.141, "highest_filled_state_shares": {"O": 0.94, "Si": 0.02, "Hf": 0.03, "Ca": 0.01, "Na": 0.0}, "lowest_empty_state_shares": {"O": 0.39, "Si": 0.0, "Hf": 0.61, "Ca": 0.0, "Na": 0.0}, "threshold_shift_V": -0.386, "largest_force_left_eV_per_angstrom": 0.079, "dopants": {"Ca": {"effective_coordination_number": 4.42, "oxygen_bond_angstrom": 2.322, "share_of_its_oxygens_on_Si": 0.79, "share_of_its_oxygens_on_Hf": 0.42}, "Na": {"effective_coordination_number": 4.57, "oxygen_bond_angstrom": 2.303, "share_of_its_oxygens_on_Si": 0.4, "share_of_its_oxygens_on_Hf": 1.0}}, "Si_O_Si_bridges": 37, "oxygens_on_one_Si": 22, "O_O_bonds": 0}, "structure_from_the_learned_potentials": {"cell_angstrom": [10.5, 10.5, 28.0], "elements": "O O O O O O O O O Si O O Si Si O Si Si Si O O O O O O O Si O O O O O Si O O O O O O O O O O Si Si Si O Si O O O Si O O O Si Si O O Si Si Si O Si O Si Si O O Si O Si Si O Hf O O Hf Hf Hf O O Hf Hf O O O O Hf O O O O Hf Hf Hf Hf Hf O O O O Hf Hf O O O Hf O Hf O O O Hf Hf O O Hf O O Hf O Hf O O O Hf Hf O O O O O O Hf O O O O O O O O O O Ca O Na O O O Na Ca Ca O Ca Ca Ca O O", "tags": "011011101101010001010010001001110010000111001101111111010001000001001111211122121221111211221111112221122222122211212222221212211111221222121111111111111111111", "positions_angstrom": [[2.528, 2.356, 7.549], [2.153, 8.348, 10.77], [9.422, 0.858, 9.989], [9.384, 2.866, 5.276], [4.308, 1.89, 10.079], [0.409, 6.555, 11.508], [7.751, 5.496, 12.031], [5.701, 1.542, 7.934], [9.891, 1.222, 14.723], [2.311, 8.739, 9.162], [9.777, 0.232, 5.546], [9.996, 8.909, 10.595], [1.121, 2.605, 8.323], [6.792, 0.895, 13.353], [4.651, 5.591, 5.007], [5.046, 5.304, 8.161], [5.757, 1.38, 6.322], [10.159, 10.052, 9.401], [10.267, 6.33, 7.362], [7.997, 0.665, 12.159], [6.161, 8.542, 7.664], [0.676, 4.146, 8.167], [0.689, 8.802, 12.962], [8.3, 8.687, 5.994], [2.06, 7.514, 8.147], [2.782, 2.344, 5.93], [0.225, 3.628, 15.797], [6.246, 7.569, 5.221], [6.214, 5.723, 7.129], [7.365, 7.456, 13.592], [1.276, 9.999, 9.048], [0.65, 8.115, 11.494], [2.756, 3.814, 5.243], [6.211, 10.37, 5.847], [9.113, 2.974, 11.56], [10.495, 1.789, 7.482], [9.468, 9.701, 8.001], [2.093, 6.323, 5.837], [4.251, 1.66, 5.708], [3.857, 9.167, 8.977], [1.558, 2.302, 9.869], [5.921, 8.751, 10.356], [6.706, 8.83, 6.167], [8.045, 3.649, 5.863], [1.08, 8.07, 14.405], [3.212, 4.078, 11.119], [3.29, 5.213, 5.825], [5.329, 5.526, 13.183], [2.898, 1.584, 12.152], [4.83, 6.661, 9.064], [4.399, 3.317, 17.12], [5.54, 4.018, 9.015], [6.994, 2.067, 10.137], [7.404, 0.238, 14.726], [1.117, 7.121, 6.876], [8.38, 1.706, 10.932], [1.428, 1.684, 5.282], [7.371, 4.934, 5.034], [9.78, 4.975, 8.128], [2.903, 2.554, 10.852], [6.162, 5.963, 5.524], [6.855, 2.518, 5.886], [9.676, 9.382, 6.43], [8.59, 4.231, 7.303], [10.389, 1.69, 5.85], [5.278, 8.247, 8.995], [3.717, 4.89, 7.355], [0.492, 8.458, 6.184], [6.871, 5.88, 13.349], [9.268, 5.247, 9.592], [5.64, 2.423, 9.289], [8.876, 0.206, 15.382], [3.519, 9.045, 22.993], [0.222, 9.533, 17.27], [10.43, 5.667, 19.268], [1.451, 9.1, 15.573], [1.77, 2.645, 22.563], [1.771, 7.894, 22.561], [9.548, 4.98, 11.545], [7.022, 6.604, 22.93], [7.055, 5.368, 19.303], [3.519, 5.23, 21.463], [5.27, 7.893, 22.562], [1.269, 8.357, 18.327], [7.601, 5.26, 14.713], [0.317, 2.814, 18.891], [7.147, 0.45, 19.266], [0.024, 10.48, 21.462], [8.874, 5.877, 17.071], [10.302, 4.678, 13.381], [0.018, 3.795, 22.987], [5.269, 9.36, 21.174], [10.264, 4.323, 17.628], [5.156, 6.263, 18.769], [7.098, 9.288, 17.689], [8.961, 1.572, 18.827], [2.022, 6.583, 18.659], [4.861, 4.877, 17.256], [0.021, 6.606, 22.929], [3.522, 1.355, 22.936], [1.771, 4.109, 21.171], [5.177, 1.127, 18.789], [1.856, 1.478, 18.849], [8.773, 9.364, 21.17], [1.772, 1.382, 20.981], [8.774, 6.635, 20.975], [8.77, 2.643, 22.556], [0.021, 9.047, 22.987], [8.539, 6.743, 18.917], [7.018, 3.794, 22.983], [5.267, 1.381, 20.975], [7.022, 1.354, 22.926], [8.384, 7.125, 15.394], [1.148, 5.212, 14.821], [5.27, 6.632, 20.978], [6.694, 7.852, 18.979], [5.269, 2.644, 22.556], [8.77, 4.112, 21.168], [8.776, 1.384, 20.974], [0.02, 5.229, 21.461], [1.773, 6.631, 20.978], [7.021, 10.477, 21.46], [0.022, 0.233, 19.217], [3.52, 3.796, 22.989], [3.771, 7.458, 18.085], [7.019, 5.229, 21.461], [3.52, 10.478, 21.467], [8.733, 0.424, 17.061], [5.352, 10.201, 17.463], [9.058, 8.512, 18.111], [8.6, 3.159, 17.767], [3.428, 0.22, 19.371], [1.773, 9.358, 21.169], [8.772, 7.896, 22.558], [5.788, 2.515, 17.516], [3.52, 6.604, 22.933], [0.021, 1.354, 22.933], [5.268, 4.11, 21.167], [1.441, 5.55, 17.024], [7.021, 9.045, 22.986], [3.761, 2.809, 15.744], [3.473, 2.647, 18.359], [9.315, 9.145, 15.488], [6.868, 7.919, 16.314], [4.494, 3.326, 13.609], [10.394, 7.002, 14.846], [3.452, 9.208, 16.795], [2.507, 4.277, 13.893], [1.442, 0.72, 17.07], [6.615, 2.456, 13.574], [7.029, 4.365, 16.88], [8.842, 3.219, 14.207], [7.423, 8.892, 11.891], [5.666, 10.402, 12.821], [3.221, 5.882, 12.33], [4.156, 10.344, 11.287], [1.637, 1.914, 15.05], [2.24, 6.979, 14.094], [3.489, 5.342, 19.45]]}, "structure_after_r2SCAN": {"cell_angstrom": [10.5, 10.5, 28.0], "elements": "O O O O O O O O O Si O O Si Si O Si Si Si O O O O O O O Si O O O O O Si O O O O O O O O O O Si Si Si O Si O O O Si O O O Si Si O O Si Si Si O Si O Si Si O O Si O Si Si O Hf O O Hf Hf Hf O O Hf Hf O O O O Hf O O O O Hf Hf Hf Hf Hf O O O O Hf Hf O O O Hf O Hf O O O Hf Hf O O Hf O O Hf O Hf O O O Hf Hf O O O O O O Hf O O O O O O O O O O Ca O Na O O O Na Ca Ca O Ca Ca Ca O O", "tags": "011011101101010001010010001001110010000111001101111111010001000001001111211122121221111211221111112221122222122211212222221212211111221222121111111111111111111", "positions_angstrom": [[2.528, 2.356, 7.549], [2.099, 8.308, 10.773], [9.409, 0.841, 10.001], [9.384, 2.866, 5.276], [4.289, 1.891, 10.057], [0.36, 6.506, 11.494], [7.613, 5.473, 11.955], [5.701, 1.542, 7.934], [9.711, 1.184, 14.673], [2.288, 8.726, 9.176], [9.777, 0.232, 5.546], [9.954, 8.854, 10.537], [1.121, 2.605, 8.323], [6.66, 0.916, 13.269], [4.651, 5.591, 5.007], [5.046, 5.304, 8.161], [5.757, 1.38, 6.322], [10.146, 10.043, 9.404], [10.267, 6.33, 7.362], [7.929, 0.665, 12.147], [6.161, 8.542, 7.664], [0.676, 4.146, 8.167], [0.527, 8.777, 12.922], [8.3, 8.687, 5.994], [2.06, 7.514, 8.147], [2.782, 2.344, 5.93], [0.095, 3.569, 15.734], [6.246, 7.569, 5.221], [6.214, 5.723, 7.129], [7.215, 7.41, 13.534], [1.269, 9.997, 9.066], [0.577, 8.069, 11.466], [2.756, 3.814, 5.243], [6.211, 10.37, 5.847], [9.082, 2.96, 11.553], [10.495, 1.789, 7.482], [9.468, 9.701, 8.001], [2.093, 6.323, 5.837], [4.251, 1.66, 5.708], [3.834, 9.157, 8.984], [1.538, 2.271, 9.858], [5.901, 8.757, 10.34], [6.706, 8.83, 6.167], [8.045, 3.649, 5.863], [0.91, 8.054, 14.371], [3.177, 4.07, 11.077], [3.29, 5.213, 5.825], [5.166, 5.52, 13.075], [2.879, 1.586, 12.126], [4.817, 6.663, 9.05], [4.183, 3.272, 17.018], [5.538, 4.02, 9.014], [6.983, 2.059, 10.116], [7.2, 0.31, 14.692], [1.117, 7.121, 6.876], [8.351, 1.69, 10.926], [1.428, 1.684, 5.282], [7.371, 4.934, 5.034], [9.78, 4.975, 8.128], [2.881, 2.547, 10.824], [6.162, 5.963, 5.524], [6.855, 2.518, 5.886], [9.676, 9.382, 6.43], [8.59, 4.231, 7.303], [10.389, 1.69, 5.85], [5.266, 8.244, 8.987], [3.717, 4.89, 7.355], [0.492, 8.458, 6.184], [6.709, 5.842, 13.268], [9.249, 5.246, 9.581], [5.629, 2.425, 9.285], [8.673, 0.186, 15.321], [3.281, 8.997, 22.897], [-0.0, 9.498, 17.203], [10.2, 5.615, 19.181], [1.241, 9.118, 15.514], [1.532, 2.596, 22.467], [1.533, 7.845, 22.464], [9.429, 4.967, 11.543], [6.784, 6.556, 22.833], [6.823, 5.312, 19.196], [3.281, 5.181, 21.366], [5.032, 7.844, 22.465], [1.048, 8.319, 18.244], [7.402, 5.211, 14.639], [0.074, 2.774, 18.832], [6.915, 0.394, 19.174], [-0.214, 10.431, 21.366], [8.66, 5.798, 16.988], [10.098, 4.71, 13.399], [-0.22, 3.747, 22.89], [5.031, 9.311, 21.077], [10.05, 4.262, 17.539], [4.92, 6.218, 18.673], [6.871, 9.23, 17.596], [8.741, 1.532, 18.74], [1.789, 6.543, 18.6], [4.635, 4.833, 17.154], [-0.217, 6.557, 22.833], [3.284, 1.307, 22.839], [1.533, 4.06, 21.075], [4.955, 1.073, 18.686], [1.637, 1.458, 18.772], [8.534, 9.315, 21.073], [1.534, 1.334, 20.885], [8.536, 6.586, 20.879], [8.532, 2.594, 22.46], [-0.217, 8.998, 22.891], [8.311, 6.683, 18.826], [6.779, 3.745, 22.886], [5.029, 1.332, 20.879], [6.783, 1.305, 22.83], [8.203, 7.075, 15.343], [1.009, 5.196, 14.792], [5.032, 6.583, 20.882], [6.469, 7.808, 18.894], [5.03, 2.595, 22.46], [8.532, 4.064, 21.072], [8.538, 1.335, 20.877], [-0.218, 5.18, 21.365], [1.535, 6.582, 20.882], [6.782, 10.429, 21.364], [-0.211, 0.185, 19.124], [3.282, 3.748, 22.893], [3.532, 7.412, 18.015], [6.781, 5.18, 21.365], [3.282, 10.43, 21.37], [8.529, 0.367, 16.994], [5.14, 10.164, 17.355], [8.836, 8.435, 17.992], [8.401, 3.076, 17.607], [3.198, 0.183, 19.267], [1.535, 9.309, 21.073], [8.534, 7.847, 22.461], [5.569, 2.475, 17.433], [3.282, 6.556, 22.837], [-0.217, 1.306, 22.837], [5.03, 4.062, 21.07], [1.24, 5.507, 16.963], [6.783, 8.996, 22.89], [3.576, 2.749, 15.633], [3.236, 2.61, 18.24], [9.07, 9.116, 15.381], [6.664, 7.845, 16.234], [4.311, 3.315, 13.506], [10.237, 6.989, 14.842], [3.174, 9.216, 16.842], [2.336, 4.297, 13.793], [1.22, 0.696, 17.009], [6.455, 2.478, 13.427], [6.809, 4.319, 16.82], [8.681, 3.206, 14.209], [7.36, 8.886, 11.904], [5.597, 10.364, 12.732], [3.055, 5.887, 12.273], [4.096, 10.33, 11.234], [1.457, 1.828, 14.993], [2.08, 6.983, 14.058], [3.258, 5.287, 19.352]]}, "run_times": ["melt and quench of 2 cells with the learned potential PET-MAD, 64 runs (159 atoms): 2,047 to 5,089 s each on 4 vCPUs (AMD EPYC, Intel Xeon).", "r²SCAN relaxation, 128 runs (159 atoms): 94 to 1,174 s each on 16 vCPUs (AMD EPYC, Intel Xeon).", "HSE06 single point, 4 runs (159 atoms): 416 to 817 s each on 16 vCPUs (AMD EPYC, Intel Xeon)."]}